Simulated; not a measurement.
{"formula": "BiAuSe2", "space_group": "R-3m", "property": "spin–orbit splittings at the band edges", "method": {"name": "r²SCAN with spin–orbit coupling", "program": "dft", "known_error": "In our tests on 11 semiconductors with no atom heavier than tellurium, r²SCAN's split-off energies were typically 5% under the measured ones (in Carrier and Wei, arXiv:cond-mat/0403409), while its gaps are usually too narrow, and its spin splittings have had only one test against measurement (Sakano et al., arXiv:1205.3005)."}, "notes": ["The bands, and so the gap, were made self-consistent with spin–orbit coupling, with no atom moved.", "The crystal has an inversion, which with time reversal keeps every level twofold, so no band's spins are split.", "Coordinates of k are in the reciprocal axes of the conventional cell.", "The remaining notes are on the crystal's structure and ground state.", "Without spin–orbit coupling, the gap in r²SCAN+rVV10 of a compound of Pb, Bi or Po can be far wider than the real one, as it is in PbTe and Bi₂Te₃.", "With spin–orbit coupling a gap in r²SCAN+rVV10 is usually too narrow, so it needn't be nearer the real one than the gap without."], "caution": "Some of these results are doubtful; see the notes after them.", "values": {"r²SCAN_gap_without_the_coupling_eV": 0.93, "r²SCAN_gap_with_the_coupling_eV": 0.37, "valence_top_at": "near k = (0.26, 0.27, 1.46)", "conduction_bottom_at": "Γ", "valence_spin_splitting_meV": 0, "valence_spin_splitting_coefficient_α_eV_Å": 0, "conduction_spin_splitting_meV": 0, "conduction_spin_splitting_coefficient_α_eV_Å": 0}, "structure": {"cell": {"a": 4.313, "c": 23.559}, "sites": [["Bi", "3a", 0, 0, 0], ["Au", "3b", 0, 0, 0.5], ["Se", "6c", 0, 0, 0.3988]], "relaxed_in": "r²SCAN+rVV10", "starting_structure": "a calculated one from the Alexandria database"}, "ground_state": {"method": "r²SCAN+rVV10", "program": "dft", "energy_above_hull_meV_per_atom": 152, "magnetic_order": "none"}, "notes_on_the_results": {"notes": ["In so narrow a gap the coupling may have inverted the bands, which this calculation doesn't check.", "Without the coupling, the conduction edge at Γ has three levels within 1.32 eV. With it, the second pair of levels there lies 1.68 eV higher than the first, and the third 2.46 eV higher. The closest fit to one threefold level has a split-off energy of 1.71 eV. That doesn't count as a value, since levels so far apart may be unrelated, and fit by chance.", "Without the coupling, the valence edge isn't a threefold level that lies clear of the other bands, so it gets no split-off energy."]}, "run_times": {"this_property": ["r²SCAN single point, 2 runs (4 atoms): 4 s (81 k-points) and 8 s (392 k-points) on 4 vCPUs (AMD EPYC).", "r²SCAN single point with band energies, 4 runs (4 atoms, 196 k-points): from 6 s (bands at 12 k-points) to 11 s (bands at 151 k-points) on 4 vCPUs, summing to 35 s.", "r²SCAN+SOC single point with band energies (4 atoms, 196 k-points, with a search for the band edges over many further k-points): 7 s on 16 vCPUs (AMD EPYC).", "Together these used 5.0 vCPU-minutes."]}}